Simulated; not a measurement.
{"fragment": "CH3C(O)O", "formula": "C2H3O2", "face": "Ru(10-15)", "about": "Part of a network of reactions for the thermal atomic layer deposition of Ru on itself. The slab was cut from the crystal at rev-vdW-DF2's lattice (a = 2.711, c = 4.276 Å), and is 7.2 Å thick, with its lowest 50% of atoms held. It has narrow (0001) terraces, between steps of both close-packed sorts. In rev-vdW-DF2's tests of this slab with Cl, CO and an adatom, a finer k-mesh than the energies' moved an energy of adsorption by up to 0.01 eV (0.6%), a wider cell (where the site was the same) by 0.01 eV (0.6%), and more held layers by 0.13 eV (7.0%), where the percentages are of those energies' mean size.", "method": "Plane-wave PAW DFT. rev-vdW-DF2 made the structures and vibrations, from starts that learned potentials proposed, and r²SCAN+rVV10, optB88-vdW and RPBE are single points on those structures. optB88-vdW is close kin to rev-vdW-DF2, so their agreement shows little, and RPBE has no dispersion, so it binds large fragments too weakly. A star marks what is adsorbed. Each fragment is alone in its cell on a clean face, where a film that grows is crowded and rough. Energies are electronic, with no zero-point energy unless they say so. The slab is Ru80, with its lowest 40 atoms held, in a cell of 1.35 nm² by 25 Å, with a dipole correction. Its k-mesh is 2×2 shifted for structures and 3×3 for energies, which are extrapolated from a Gaussian smearing of 0.2 eV. Each energy had a search for lower electronic states. rev-vdW-DF2's also tested for a magnet, and the other methods have spin only where it found one. Free molecules and solids were relaxed in rev-vdW-DF2 too, in cells and meshes of their own, and each method has one cutoff for them and the slab. Atoms count as bonded within 1.22 times the sum of their covalent radii plus 0.1 Å, and hollows of different stacking aren't told apart. Wavenumbers are with the slab held still, so by the reduced mass the stretch of a bond to one of its atoms is too low, by up to about half where that atom is much the lighter.", "search": "The learned potential PET-MAD relaxed 112 starts, which were made by docking it at random sites. It then tried 64 changes to the lowest. Another learned potential relaxed 144 more starts. DFT relaxed 2 of the proposed structures.", "known_errors": ["Against 9 binding energies of H, O and small molecules on Ru, Rh and Ir, derived from measurements, the mean absolute error was 0.33 eV (29% of the mean size) in rev-vdW-DF2, 0.49 (43%) in r²SCAN+rVV10, 0.33 (29%) in optB88-vdW and 0.29 (25%) in RPBE. In rev-vdW-DF2, all of them were too strong. RPBE's error is mostly that of NH₃ and two alkanes, which it binds too weakly or not at all. In rev-vdW-DF2, 7 differences between them of over 0.2 eV (0.61 on average) were 25% off, and 100% had the right sign. So rev-vdW-DF2 missed our pass mark (0.2 eV and 25%, with differences under 50% off and 85% right in sign). Trends between faces are barely tested. No measured case had a halogen, a precursor or a large ligand, or was on Mo or a compound.", "A random 75 early fragments were searched again, about three times as hard and from another seed. In rev-vdW-DF2 that found a state over 0.1 eV lower (3% of a mean formation energy) in 6 of them, by at most 0.8 eV. The larger ones among them had had about 50 to 65 starts on PET-MAD, where later ones have 112."], "formation_energy_eV": {"reaction": "2 CH4(g) + 2 H2O(g) → CH3C(O)O* + 4.5 H2(g)", "rev-vdW-DF2": 0.33, "r²SCAN+rVV10": 0.41, "optB88-vdW": 0.19, "RPBE": 1.3, "range": "1.11 eV, 199% of their mean size (0.22 eV without RPBE)", "signs": "agree"}, "in_rev-vdW-DF2": {"bonded": "O to 1 Ru (×2)", "bonds_to_the_slab_Å": {"O6–Ru(s)": [2.05], "O7–Ru(s)": [2.05]}, "own_bonds_Å": {"C1–H2": 1.09, "C1–H3": 1.1, "C1–H4": 1.09, "C1–C5": 1.5, "C5–O6": 1.28, "C5–O7": 1.28}, "bader_charge_e": -0.56, "bader_charges_e": {"C1": 0.03, "H2": 0.04, "H3": 0.05, "H4": 0.04, "C5": 1.52, "O6": -1.12, "O7": -1.12}, "work_function_eV": {"clean": 4.87, "with_it": 4.5}, "d_band_centre_of_the_bonded_atoms_when_clean_eV": -1.32, "largest_move_of_a_slab_atom_Å": 0.05, "wavenumbers_cm-1": "22 64 105 119 123 218 295 535 573 646 924 1004 1017 1336 1375 1392 1430 1450 2959 3032 3075", "poses_and_their_eV_above_it_on_the_structures_mesh": [["O to 1 Ru (×2)", 0.0], ["O to 1 Ru (×2)", 0.21]], "structure_Å": "C1 0.00 0.00 3.79; H2 0.38 -0.87 4.33; H3 -1.09 -0.10 3.69; H4 0.21 0.93 4.34; C5 0.58 0.06 2.41; O6 0.68 1.21 1.85; O7 0.92 -1.04 1.85; Ru(s) 1.22 1.48 -0.11; Ru(s) 1.51 -1.20 -0.11"}, "run_times": ["a search for a fragment's poses with the learned potential PET-MAD (87 atoms): 515 s on 16 vCPUs (Intel Xeon).", "relaxations with a learned potential, and not DFT (87 atoms): 29 s on one shared H100.", "rev-vdW-DF2 relaxation of a slab, 3 runs (80 to 87 atoms): 45 to 613 s each on 16 vCPUs (AMD EPYC, Intel Xeon).", "rev-vdW-DF2 single point on a slab, with a search for lower electronic states, 3 runs (80 to 87 atoms): 31 to 522 s each on 16 vCPUs (AMD EPYC).", "r²SCAN+rVV10 single point on a slab, with a search for lower electronic states, 2 runs (80 to 87 atoms): 170 to 313 s each on 16 vCPUs (AMD EPYC).", "optB88-vdW single point on a slab, with a search for lower electronic states, 2 runs (80 to 87 atoms): 45 to 93 s each on 16 vCPUs (AMD EPYC).", "RPBE single point on a slab, with a search for lower electronic states, 2 runs (80 to 87 atoms): 39 to 261 s each on 16 vCPUs (AMD EPYC, Intel Xeon).", "rev-vdW-DF2 force constants of an adsorbate by finite differences in the DFT code, 2 runs (87 atoms): 556 to 898 s each on 16 vCPUs (AMD EPYC)."]}